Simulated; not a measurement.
{"formula": "CsLuTe2", "space_group": "P6_3/mmc", "property": "relaxed structure and formation energy", "method": {"name": "r²SCAN+rVV10", "program": "dft"}, "notes": ["A learned potential took the relaxation's first steps, and DFT finished it. No distortion of lower symmetry was looked for, except any that an order of spins or orbitals brings, so the crystal may be unstable against one.", "The values with spin–orbit coupling rest on a further run, with no atom moved. All the others leave it out.", "The hull is built from a list of measured and predicted phases of these elements, in the same method. Most of those were relaxed by a learned potential and then loosely by DFT, which in a few left the potential's cell as it was.", "The formation energy is relative to bcc Cs, hcp Lu (ferromagnetic in r²SCAN+rVV10, unlike the real metal; the moments lower that metal by about 25 meV per Lu atom) and trigonal Te.", "The gap in r²SCAN+rVV10 is typically 20 to 30% too narrow, by our tests.", "With spin–orbit coupling a gap in r²SCAN+rVV10 is usually too narrow, so it needn't be nearer the real one than the gap without."], "caution": "Some of these results are doubtful; see the notes after them.", "values": {"formation_energy_eV_per_atom": -1.579, "energy_above_hull_meV_per_atom": 0, "cohesive_energy_eV_per_atom": 4.17, "band_gap_eV": 1.58, "gap_is_direct": false, "least_direct_gap_eV": 2.26, "density_g_per_cm3": 6.26, "volume_Å3_per_atom": 37.34, "magnetic_order": "none", "formation_energy_with_spin_orbit_eV_per_atom": -1.57, "band_gap_with_spin_orbit_eV": 1.28, "least_direct_gap_with_spin_orbit_eV": 1.95, "dimensions_of_bonding": 3, "is_polar": false, "nearest_neighbours_Å": {"Lu–Te": 3.05, "Cs–Te": 3.75}, "neighbours": {"Cs": "6 Te at 3.75 Å [distorted CsTe₆ trigonal prism]", "Lu": "6 Te at 3.05 Å [LuTe₆ octahedron, angles 87 to 93°]", "Te": "3 Lu at 3.05 Å and 3 Cs at 3.75 Å"}, "lowest_mixture_of_other_formulas": [{"formula": "CsLu3Te5", "space_group": "Pnma", "share_of_atoms": 0.643, "formation_energy_eV_per_atom": -1.582, "structure_is_by_analogy": true}, {"formula": "Cs5LuTe4", "space_group": "P2_1/c", "share_of_atoms": 0.357, "formation_energy_eV_per_atom": -1.362, "structure_is_by_analogy": true}], "energy_above_that_mixture_meV_per_atom": -75}, "structure": {"cell": {"a": 4.42, "c": 17.657}, "sites": [["Cs", "2c", "1/3", "2/3", 0.25], ["Lu", "2a", 0, 0, 0], ["Te", "4f", "1/3", "2/3", 0.5942]], "relaxed_in": "r²SCAN+rVV10", "before_relaxation": {"source": "a calculated one from the Alexandria database", "space_group": "P6_3/mmc", "cell": {"a": 4.485, "c": 17.786}, "sites": [["Cs", "2c", "1/3", "2/3", 0.25], ["Lu", "2a", 0, 0, 0], ["Te", "4f", "1/3", "2/3", 0.5933]]}}, "notes_on_the_results": {"notes": ["Through its 6 Te, Lu shares edges with 6 Lu. That count leaves out Cs.", "Another structure of this formula, one built by analogy with a form of CsNdTe₂, in space group R-3m, lies 2 meV per atom above the crystal, which counts as a tie, and has nearly the same volume.", "The relaxed crystal is itself among the listed phases, one built by analogy with a form of CsLuS₂.", "No moments survive from a start with parallel spins.", "The band gap is indirect, from Γ to M. The least direct gap lies at Γ."], "on_the_method": {"known_error": "On compounds with a large volume per atom in our tests, it missed measured formation enthalpies by 0.06 eV per atom and volumes by 1.7% on average. Its competing phases and elements may have used any of our builds. Put on one zero, their energies agreed within 0.13 meV per atom in nine of ten, but about one magnetic run in fifty ended in another state."}}, "run_times": {"relaxation_and_ground_state": ["The learned potential PET-MAD, first guess at the structure, which DFT may not use (8 atoms): 10 s on 4 vCPUs (AMD EPYC).", "r²SCAN+rVV10 single point, 2 runs (8 atoms, 50 k-points): 9 s and 25 s (spin-polarised) on 4 vCPUs (Intel Xeon).", "r²SCAN+rVV10 relaxation (8 atoms, 50 k-points, 5 steps): 24 s on 4 vCPUs (Intel Xeon).", "r²SCAN+rVV10 relaxation (8 atoms, 243 k-points, 5 steps): 13 s on 16 vCPUs (Intel Xeon).", "r²SCAN+rVV10 single point with band energies, 2 runs (8 atoms, 50 k-points): 12 s (bands at 8 k-points) and 25 s (bands at 47 k-points) on 4 vCPUs (Intel Xeon).", "r²SCAN+rVV10+SOC single point with band energies, 2 runs (8 atoms, 50 k-points): 12 s (with a search for the band edges over many further k-points) and 17 s (bands at 9 k-points) on 16 vCPUs (Intel Xeon).", "Together these used 18 vCPU-minutes."]}}